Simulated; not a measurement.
{"formula": "C24H18N6O2", "space_group": "P-1", "property": "refractive index and optical absorption", "method": {"name": "r²SCAN+rVV10 by independent particles, moved to HSE06's gap, without excitons, local fields, phonons or spin–orbit coupling", "program": "dft", "known_error": "In our tests on three crystals of molecules or rare-gas atoms the refractive index was 6 to 9% too high, partly because their relaxed cells are denser than the measured ones."}, "notes": ["Local fields, which are strong in a molecule or a molecular ion, would lower the index most along its bonds, and can halve the birefringence, though they hardly changed a carbonate's.", "The onsets rest on HSE06's gap, which is too narrow in such crystals, and leave out excitons, which lower a real edge and so take back much of that error, or reverse it. In our two tests, that gap lay 0.3 and 0.4 eV above the measured edge of absorption.", "Coordinates of k are in the reciprocal axes of the conventional cell."], "caution": "The crystal's structure or ground state is in some doubt; see the notes after the results.", "structure": {"cell": {"a": 5.425, "b": 6.58, "c": 13.503, "alpha": 81.55, "beta": 80.84, "gamma": 72.37}, "sites": [["C", "2i", 0.0298, 0.1921, 0.0721], ["C", "2i", 0.0606, 0.4631, 0.8162], ["C", "2i", 0.0953, 0.2839, 0.7549], ["C", "2i", 0.1776, 0.3778, 0.1808], ["C", "2i", 0.2075, 0.646, 0.9273], ["C", "2i", 0.2234, 0.2064, 0.1254], ["C", "2i", 0.2226, 0.2059, 0.4438], ["C", "2i", 0.2521, 0.4752, 0.8718], ["C", "2i", 0.301, 0.8546, 0.6679], ["C", "2i", 0.3187, 0.028, 0.391], ["C", "2i", 0.3731, 0.3453, 0.4388], ["C", "2i", 0.4371, 0.005, 0.666], ["H", "2i", 0.0329, 0.2369, 0.488], ["H", "2i", 0.1133, 0.8724, 0.7126], ["H", "2i", 0.2073, 0.9163, 0.3913], ["H", "2i", 0.3241, 0.3905, 0.2235], ["H", "2i", 0.306, 0.4836, 0.4815], ["H", "2i", 0.3522, 0.6567, 0.9713], ["H", "2i", 0.4073, 0.0811, 0.1222], ["H", "2i", 0.4354, 0.3488, 0.8733], ["H", "2i", 0.4847, 0.2547, 0.7276], ["O", "2i", 0.0922, 0.7657, 0.2641], ["N", "2i", 0.0936, 0.0114, 0.0187], ["N", "2i", 0.348, 0.1814, 0.7222], ["N", "2i", 0.3942, 0.6834, 0.6163]], "relaxed_in": "r²SCAN+rVV10", "starting_structure": "a measured one from the Crystallography Open Database"}, "values": {"refractive_index_at_long_wavelengths": 1.98, "electronic_permittivity": 3.93, "refractive_index_at_589_nm": 2.17, "refractive_index_at_589_nm_by_polarisation": {"at 41° from c": 1.63, "at 9° from a": 2.01, "at 34° from b": 2.72}, "birefringence_at_long_wavelengths": 0.751, "birefringence_at_589_nm": 1.091, "abbe_number": null, "onset_of_direct_absorption_at_1_per_μm_eV": 2.64, "onset_above_band_gap_eV": 0.17, "onset_of_direct_absorption_at_10_per_μm_eV": 2.78, "direct_absorption_at_589_nm_per_μm": 0, "efficiency_of_an_ideal_solar_cell_0.5_μm_thick_by_direct_absorption_percent": 9.3}, "ground_state": {"method": "r²SCAN+rVV10", "program": "dft", "energy_above_hull_meV_per_atom": 236, "magnetic_order": "none"}, "notes_on_the_results": {"notes": ["Every transition is moved up by 0.76 eV, which makes the least direct gap 2.61 eV, as in HSE06. The band gap in HSE06 is 2.47 eV, and without phonons nothing is absorbed between the two.", "The transition across r²SCAN+rVV10's least direct gap, at the zone-boundary point k = (0.5, 0, 0.5), is forbidden or nearly so: its Kane energy 2|p|²/m is under 0.01 eV. The first transition at that point whose mean Kane energy is 1 eV or more lies 2.34 eV higher.", "Some polarisation reaches 1 per μm at 2.63 eV, and each has done so by 3.19 eV. But they don't all reach it at once until 3.43 eV.", "Up to 10 eV, the mean ε₂, smoothed by 0.1 eV, has peaks of 4.2 at 3.0 eV and 5.1 at 6.3 eV.", "The mean index rises by 0.3073 from 656 to 486 nm, for an Abbe number of 3.8, which doesn't count, since the crystal absorbs at or near those wavelengths.", "Sunlight (AM1.5G) offers 6.6 mA/cm² above the band gap of 2.47 eV, of which a film 500 nm thick on a mirror, with no reflection at its front, absorbs 4.7 by direct transitions. With only the radiative loss of a perfect absorber with that gap, a film's efficiency would be 9.3%.", "The remaining notes are on the crystal's structure and ground state.", "Its volume ends 6% smaller than in the measured structure from which it began. The calculation leaves out thermal and zero-point expansion.", "In our tests on crystals of molecules, so narrow a gap in r²SCAN+rVV10 was typically 25 to 40% narrower than HSE06's, which may itself be too narrow."]}, "run_times": {"this_property": ["HSE06 single point with band energies (50 atoms, 30 k-points, bands at 7 k-points): 36 s on 32 vCPUs (Intel Xeon).", "r²SCAN+rVV10 single point with independent-particle optics (50 atoms, 40 k-points, 20-point k-mesh for the optics, 192 bands, k·p interpolation between the k-points): 31 s on 16 vCPUs (AMD EPYC).", "r²SCAN+rVV10 single point with independent-particle optics (50 atoms, 40 k-points, 1 k-point for the optics, 64 empty bands): 25 s on 16 vCPUs (AMD EPYC).", "Together these used 34 vCPU-minutes."]}}